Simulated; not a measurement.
{"formula": "C6H4KN3O3S", "space_group": "P2_12_12_1", "property": "band gap under pressure", "method": {"name": "r²SCAN+rVV10, from cells of slightly less and more volume with the shape and atoms relaxed, at 0 K", "program": "dft", "known_error": "In our tests of r²SCAN on nine mostly stiff crystals without moments, the gap's dE/d ln V was on average 1.0 eV from the measured one and its dE/dP 7 meV per GPa, though a soft crystal's error per GPa can be many times that."}, "notes": ["The remaining notes are on the crystal's structure and ground state.", "The gap in r²SCAN+rVV10 is typically 20 to 30% too narrow, by our tests."], "caution": "Some of these results are doubtful; see the notes after them.", "structure": {"cell": {"a": 5.38, "b": 7.858, "c": 19.03}, "sites": [["K", "4a", 0.0093, 0.1745, 0.2321], ["C", "4a", 0.0596, 0.5358, 0.4512], ["C", "4a", 0.0687, 0.0471, 0.9275], ["C", "4a", 0.1023, 0.5866, 0.52], ["C", "4a", 0.1565, 0.9455, 0.0648], ["C", "4a", 0.171, 0.0924, 0.5124], ["C", "4a", 0.2146, 0.0412, 0.4437], ["O", "4a", 0.0187, 0.795, 0.6597], ["O", "4a", 0.2173, 0.053, 0.7981], ["O", "4a", 0.2291, 0.5256, 0.6791], ["N", "4a", 0.0953, 0.6789, 0.8274], ["N", "4a", 0.094, 0.1436, 0.6518], ["N", "4a", 0.1913, 0.8947, 0.1357], ["H", "4a", 0.0034, 0.1627, 0.5249], ["H", "4a", 0.0805, 0.0687, 0.4028], ["H", "4a", 0.1933, 0.5668, 0.4105], ["H", "4a", 0.2691, 0.6577, 0.5326], ["S", "4a", 0.0047, 0.1092, 0.8397]], "relaxed_in": "r²SCAN+rVV10", "starting_structure": "a measured one from the Crystallography Open Database"}, "values": {"gap_slope_with_pressure_meV_per_GPa": -11.4, "gap_slope_with_log_volume_eV": 0.24, "least_direct_gap_slope_with_log_volume_eV": 0.13, "hydrostatic_bulk_modulus_GPa": 20.8}, "ground_state": {"method": "r²SCAN+rVV10", "program": "dft", "energy_above_hull_meV_per_atom": 306, "band_gap_eV": 3.54, "magnetic_order": "none"}, "notes_on_the_results": {"notes": ["With 2% less and more volume (steps of 0.02 in ln V), and the shape and atoms relaxed, the pressure changes by +0.45 and −0.38 GPa, which is a bulk modulus of 20.8 GPa. Each 1% of volume changes a by 0.27%, b by 0.48% and c by 0.25%.", "The r²SCAN+rVV10 gap changes by −5 meV when squeezed and by +5 meV when stretched, so dE/d ln V is 0.24 eV and dE/dP is −11.4 meV per GPa.", "The least direct gap changes by −3 meV when squeezed and by +3 meV when stretched, so its dE/d ln V is 0.13 eV and its dE/dP is −6.2 meV per GPa.", "A slope of under 1 eV in the volume is within the method's error, so even its sign is unsure."]}, "run_times": {"this_property": ["r²SCAN+rVV10 relaxation in a fixed cell, 8 runs (72 atoms, 48 k-points): from 42 s (5 steps) to 2.4 min (10 steps) on 16 vCPUs, summing to 11 min.", "r²SCAN+rVV10 single point with band energies, 3 runs (72 atoms, 12 k-points, bands at 31 k-points): 23 to 70 s each on 16 vCPUs, summing to 2.7 min.", "Together these used 3.7 vCPU-hours."]}}